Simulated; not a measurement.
{"formula": "YbAg2", "space_group": "I4/mmm", "property": "relaxed structure and formation energy", "method": {"name": "r²SCAN", "program": "our DFT code", "known_error": "On alloys and other crystals with few anions or none in our tests, it missed measured formation enthalpies by 0.05 eV per atom and volumes by 1.5% on average."}, "notes": ["A learned potential took the relaxation's first steps, and DFT finished it. No distortion of lower symmetry was looked for, except any that an order of spins or orbitals brings, so the crystal may be unstable against one.", "The values with spin–orbit coupling rest on a further run, with no atom moved and the spins started along c. All the others leave it out. In our tests on six compounds, our DFT code and VASP differed by 0.01 eV per atom on average in the coupling's effect on the formation energy.", "The hull is built from a list of measured and predicted phases of these elements, in the same method. Most of those were relaxed by a learned potential and then loosely by DFT, which in a few left the potential's cell as it was.", "In our tests the cohesive energies of 22 transition metals missed by 0.4 eV per atom on average, and a compound carries its elements' errors in proportion.", "The states at the Fermi level are averaged over about 0.1 eV.", "The formation energy is relative to fcc Yb and fcc Ag.", "A real form can lie above another if it is made at high pressure or temperature. DFT can also misrank two forms, as r²SCAN puts rutile above anatase, and hcp Co above bcc.", "r²SCAN binds trivalent Yb too weakly, by about 0.6 eV for each Yb atom beyond its usual error, and divalent YbCl₂ by 0.4, in our tests against measurement. It also puts Yb's filled 4f levels too high, which narrows the gap of a compound of divalent Yb or closes it."], "caution": "Some of these results are doubtful; see the notes after them.", "structure": {"cell": {"a": 3.674, "c": 9.452}, "sites": [["Yb", "2a", 0, 0, 0], ["Ag", "4e", 0, 0, 0.3247]], "relaxed_in": "r²SCAN", "before_relaxation": {"source": "a calculated one from the Materials Project", "space_group": "I4/mmm", "cell": {"a": 3.728, "c": 9.399}, "sites": [["Yb", "2a", 0, 0, 0], ["Ag", "4e", 0, 0, 0.3282]]}}, "values": {"formation_energy_eV_per_atom": -0.269, "energy_above_hull_meV_per_atom": 34, "cohesive_energy_eV_per_atom": 2.86, "band_gap_eV": 0.0, "states_at_fermi_level_per_eV_per_atom": 1.09, "unenhanced_sommerfeld_coefficient_mJ_per_K2_per_mol_of_atoms": 2.57, "density_g_per_cm3": 10.12, "volume_Å3_per_atom": 21.26, "magnetic_order": "antiferromagnetic", "kind_of_order_is_decided_in_this_method": false, "net_moment_μB_per_formula_unit": 0.0, "formation_energy_with_spin_orbit_eV_per_atom": -0.285, "band_gap_with_spin_orbit_eV": 0.0, "states_at_fermi_level_with_spin_orbit_per_eV_per_atom": 1.88, "dimensions_of_bonding": 3, "is_polar": false, "nearest_neighbours_Å": {"Ag–Ag": 2.96, "Yb–Ag": 3.07}, "neighbours": {"Yb": "10 Ag (2 at 3.07 and 8 at 3.08 Å)", "Ag": "5 Ag (4 at 2.96 and 1 at 3.31 Å) and 5 Yb (1 at 3.07 and 4 at 3.08 Å)"}, "shortest_distances_of_other_pairs_Å": {"Yb–Yb": 3.67}, "lowest_mixture_of_other_formulas": [{"formula": "Yb2Ag7", "space_group": "Cmcm", "share_of_atoms": 0.6, "formation_energy_eV_per_atom": -0.233, "structure_is_from": "the Materials Project"}, {"formula": "YbAg", "space_group": "Pm-3m", "share_of_atoms": 0.4, "formation_energy_eV_per_atom": -0.342, "structure_is_from": "the Materials Project"}], "energy_above_that_mixture_meV_per_atom": 7}, "measured": ["Measured on YbAg2 (Imma): volume 22.93 Å³/atom (diffraction)."], "notes_on_the_results": {"notes": ["The crystal lies 34 meV per atom above another structure of this formula, one from the Materials Project in space group Imma. That structure has a formation energy of −0.304 eV per atom and 22.2 Å³ per atom, and is listed with 6 atoms in its primitive cell. On its own mesh of k-points, that structure's gap is zero in r²SCAN. The Materials Project or the COD lists a sample in that space group.", "The relaxed crystal is itself among the listed phases, one from the Materials Project, and the Materials Project or the COD lists a sample in its space group.", "The magnetic order is undecided, since the lowest states are too close to rank with confidence. DFT often gives a metal weak moments that the real one lacks, so this one's may not be real.", "Spin–orbit coupling's change in the states at the Fermi level is so large that it may come from a sharp peak in the density of states, and is then unreliable."]}, "run_times": {"relaxation_and_ground_state": ["Our DFT code, r²SCAN single point, 6 runs: from 6 s (3 atoms, 864 k-points, light settings) to 59 s (6 atoms, 432 k-points, spin-polarised, light settings) on 4 vCPUs (AMD EPYC), summing to 2.7 min.", "Our DFT code, r²SCAN single point, 2 runs (6 atoms, spin-polarised): 21 s (512 k-points, light settings) and 2.0 min (1,944 k-points) on 16 vCPUs (AMD EPYC).", "Our DFT code, r²SCAN relaxation (3 atoms, 576 k-points, spin-polarised, 7 steps): 77 s on 4 vCPUs (AMD EPYC).", "Our DFT code, r²SCAN relaxation, 2 runs (3 atoms, 3,888 k-points): 49 s (8 steps) and 2.2 min (spin-polarised, 6 steps) on 16 vCPUs (AMD EPYC).", "Our DFT code, r²SCAN single point with band energies (6 atoms, 1,944 k-points, bands at 268 k-points, spin-polarised): 1.7 min on 16 vCPUs (AMD EPYC).", "Our DFT code, r²SCAN single point with density of states (6 atoms, 162 k-points, 1,296-point k-mesh for the density of states, spin-polarised): 21 s on 16 vCPUs (AMD EPYC).", "Our DFT code, r²SCAN+SOC single point with density of states (6 atoms, 162 k-points, 1,296-point k-mesh for the density of states): 2.2 min on 16 vCPUs (AMD EPYC).", "Together these used 2.9 vCPU-hours."]}}